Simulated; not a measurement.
{"formula": "CaZrGeO5", "space_group": "P-1", "property": "point defect", "of": {"defect": "O vacancy", "site": ["O", "2i", 0.0734, 0.6627, 0.8728]}, "method": {"name": "DD-RSH-CAM supercell at one k-point, with the atoms held where r²SCAN left them after a search in PBEsol, and corrected for its size", "program": "VASP 6.6.1, with our DFT code for the band gap and the permittivities, and pydefect 0.10.1 for the correction", "known_error": "Seven anion vacancies' levels were 0.2 eV from measured ones on average."}, "notes": ["Charges from +2 to 0 were calculated, in a supercell of 80 atoms whose images lie 10.5 Å apart. There, at one mean-value k-point, away from Γ, VASP relaxed eleven defect structures with PBEsol, and then, with r²SCAN, the best at each charge that the defect held. A relaxation stops, often at its first step in the second functional, once it is predicted to gain under 4 meV more in the first or 8 meV in the second, and that gain is counted. One that runs out of steps may have up to 50 meV left. The size correction (after Kumagai and Oba) uses a static permittivity of 13 to 20 by axis. Of three sites it is on the one that is lowest at a charge of +2, by 0.01 and 0.34 eV in PBEsol. Its other charges were started only there, and on another site its levels may differ. Of the five sites that O has, only three were calculated.", "VASP then ran DD-RSH-CAM on three of the defect's structures and on the perfect cell, with the atoms held. Those are the states that were stable in r²SCAN or might become so, and the hybrid hasn't tested any other charge. The valence-band top is the perfect cell's highest level, moved by r²SCAN's step from its k-point to the true top, and the gap of 7.3 eV is DD-RSH-CAM's by our DFT code. DD-RSH-CAM's share of exact exchange falls from 100% at short range to 28% at long range, which is the inverse of the crystal's electronic permittivity, and is half way between at 0.3 Å. Where a band edge is made of d levels whose shell isn't full, DD-RSH-CAM's gap can be far too wide: by 1 to 3 eV in the monoxides from MnO to NiO (Liu et al., 2020, J. Phys.: Condens. Matter 32, 015502). In our tests it is 0.7 eV too wide in TiO₂, whose shell is empty, and in LiCoO₂, whose cobalt has no moment, it is 6.5 eV where HSE06 gives 4.2.", "The remaining notes are on the crystal's structure and ground state.", "The gap in r²SCAN is typically 20 to 30% too narrow, by our tests."], "caution": "Some of these results are doubtful; see the notes after them.", "values": {"host_band_gap_eV": 7.32, "stable_charges": [2, 0], "further_charges_may_be_stable": true, "transition_levels": [{"charges": "+2/0", "above_valence_band_eV": 4.07, "below_conduction_band_eV": 3.26}]}, "structure": {"cell": {"a": 5.579, "b": 5.79, "c": 7.469, "alpha": 104.42, "beta": 101.78, "gamma": 107.29}, "sites": [["Ca", "2i", 0.3462, 0.6811, 0.2052], ["Zr", "1a", 0, 0, 0], ["Zr", "1b", 0, 0, 0.5], ["Ge", "2i", 0.3148, 0.6747, 0.7508], ["O", "2i", 0.0734, 0.6627, 0.8728], ["O", "2i", 0.1028, 0.9303, 0.2509], ["O", "2i", 0.2829, 0.3748, 0.6045], ["O", "2i", 0.3112, 0.891, 0.6251], ["O", "2i", 0.3975, 0.2459, 0.0567]], "relaxed_in": "r²SCAN", "starting_structure": "a calculated one from the Materials Project"}, "ground_state": {"method": "r²SCAN", "program": "our DFT code", "energy_above_hull_meV_per_atom": 10, "magnetic_order": "none"}, "notes_on_the_results": {"notes": ["As the Fermi level rises through the gap, the defect's charge goes from +2 to 0. (+2/0) lies 4.07 eV above the valence-band top and 3.26 eV below the conduction-band bottom. It takes more than one electron at once (negative U), and there the charge +1 lies 0.66 eV higher. No negative state was found to be stable in the gap.", "Counting from the valence-band top, the study from r²SCAN's energies, in HSE06's gap of 5.7 eV, has (+2/0) at 2.71 eV. That puts (+2/0) 2.95 eV below HSE06's conduction-band bottom.", "At a charge of +2, one Ge atom nearby moves 1.1 Å away from the site, and then has 4 O at 1.74 to 1.87 Å. At a charge of 0, one O atom nearby moves 2.8 Å, into the empty site (so that the vacancy is then on that atom's site), and then has 1 Ge at 1.89 Å, 1 Zr at 2.08 Å and 2 Ca at 2.39 to 2.47 Å.", "At a charge of 0, DD-RSH-CAM leaves a force of 1.4 eV/Å, net of any in the perfect cell, on an atom, so that state might gain up to some tenths of an eV by relaxing.", "No run was made at a negative charge, since the search stops where PBEsol shows no level of the defect's own for more electrons, so such a state isn't ruled out.", "At a charge of 0 the vacancy has moved from the site that is named to a neighbouring one, which may be of another kind. Only the nearest neighbours are listed, so longer bonds may be left out."]}, "run_times": {"this_property": ["Our DFT code, r²SCAN DFPT permittivity and Born charges with their ground state (16 atoms, 48 k-points, further k-points of its own for the field's response): 18 s on 16 vCPUs (AMD EPYC).", "Our DFT code, RPA@r²SCAN dielectric matrix at one q-point with its ground state (16 atoms, 4 k-points, 888 empty bands, 150 eV screening cutoff): 23 s on 16 vCPUs (AMD EPYC).", "Our DFT code, DD-RSH-CAM single point (16 atoms, 36 k-points): 68 s on 16 vCPUs (AMD EPYC).", "Our DFT code, DD-RSH-CAM's screened stand-in single point with band energies (16 atoms, 36 k-points, bands at 2 k-points): 89 s on 16 vCPUs (AMD EPYC).", "Our DFT code, r²SCAN single point (16 atoms, 48 k-points): 13 s on 4 vCPUs (AMD EPYC).", "Our DFT code, HSE06 single point with band energies (16 atoms, 36 k-points, bands at 2 k-points): 76 s on 16 vCPUs (AMD EPYC).", "Our DFT code, r²SCAN single point with band energies (16 atoms, 120 k-points, bands at 4 k-points): 9 s on 16 vCPUs (AMD EPYC).", "Our DFT code, r²SCAN DFPT Γ-point phonons, permittivity and Born charges with their ground state (16 atoms, 48 k-points, further k-points of its own for the field's response): 41 s on 16 vCPUs (AMD EPYC).", "pydefect, finite-size charge corrections, 11 runs: 2 to 3 s each on 4 vCPUs, summing to 29 s.", "Its runs, timed or not, include those on the perfect crystal, and the semilocal search for the defect's structures."]}}